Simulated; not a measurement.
{"formula": "RuGa3", "space_group": "P4_2/mnm", "property": "Bader charges", "method": {"name": "r²SCAN, with Bader's analysis of the density", "program": "our DFT code", "known_error": "In our tests on over 100 crystals, our DFT code's and VASP's mean charges of an element differed by 0.01 e in the median, and by about 0.3 e at most, in perchlorates, where our DFT code's match a calculation with all the electrons."}, "notes": ["A Bader charge is not an oxidation state: in a salt it's usually smaller, and in an alloy it also counts how the atoms share the space.", "Our own script averages the atoms' charges, and gives any maximum of the density on a bond between two like atoms of a non-metal or metalloid to those atoms.", "The remaining notes are on the crystal's structure and ground state.", "In an intermetallic compound, boride, carbide or silicide of a transition metal, the gap in r²SCAN can be too wide as well as too narrow."], "values": {"mean_charges_e": {"Ru": -0.94, "Ga": 0.31}, "mean_basin_volumes_Å3": {"Ru": 19.1, "Ga": 17.0}}, "structure": {"cell": {"a": 6.461, "c": 6.727}, "sites": [["Ru", "4f", 0.1598, 0.1598, 0], ["Ga", "4c", 0, 0.5, 0], ["Ga", "8j", 0.3455, 0.3455, 0.2655]], "relaxed_in": "r²SCAN", "starting_structure": "a measured one from the Crystallography Open Database"}, "ground_state": {"method": "r²SCAN", "program": "our DFT code", "energy_above_hull_meV_per_atom": 0, "magnetic_order": "none"}, "run_times": {"this_property": ["Our DFT code, r²SCAN single point with Bader charges (16 atoms, 128 k-points): 54 s on 4 vCPUs (AMD EPYC)."]}}